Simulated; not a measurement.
{"material": "amorphous Hf₅₅Y₃₆Al₉ oxide", "nominal_atomic_percent": {"Al": 3.24, "Hf": 19.82, "O": 63.96, "Y": 12.97}, "how_its_cells_were_made": "The learned potential PET-MAD-S 1.6 cooled 6 melts of about 99 atoms (starting temperature 4300 to 4500 K) at 95 to 99 K/ps, with its pressure corrected to DFT's, to 45% of their starting temperature, and then to 300 K in a few ps. VASP, in r²SCAN+rVV10 without spin, then relaxed each glass's atoms and volume at 0 K. Springs kept the hot anions from pairing. So fast a quench leaves more disorder than a real glass has, and the composition may really crystallise or unmix.", "cell": "Number 5 of 6. One cell's values scatter about the glass's.", "atoms_in_the_cell": {"Al": 3, "Hf": 19, "O": 62, "Y": 13}, "structure": {"method": "A learned potential's quench, last relaxed in r²SCAN+rVV10 by our DFT code.", "cubic_cell_side_angstrom": 10.813, "positions_angstrom": {"Al": [[5.78, 10.77, 2.05], [2.87, 10.25, 2.44], [4.44, 6.17, 6.51]], "Hf": [[8.64, 0.13, 2.94], [3.45, 2.31, 0.82], [7.18, 8.07, 8.42], [4.62, 5.69, 3.33], [5.83, 5.61, 9.84], [9.91, 3.3, 3.02], [9.1, 5.13, 0.51], [4.67, 3.43, 7.35], [4.08, 8.86, 7.66], [10.68, 8.03, 0.65], [1.98, 10.22, 9.93], [9.62, 5.92, 8.16], [9.0, 8.99, 5.81], [9.84, 6.73, 3.69], [7.51, 8.46, 0.93], [5.62, 0.66, 9.86], [0.9, 0.76, 3.85], [2.02, 5.27, 1.29], [3.27, 0.9, 6.71]], "O": [[10.64, 8.0, 5.19], [7.05, 4.89, 0.42], [6.91, 8.71, 6.47], [5.66, 9.97, 0.46], [8.36, 2.31, 3.93], [8.84, 6.97, 1.56], [0.09, 4.8, 1.75], [9.36, 9.57, 1.46], [0.66, 5.7, 4.52], [8.17, 9.07, 9.92], [5.76, 9.77, 8.54], [4.84, 1.38, 8.1], [0.25, 9.21, 9.86], [7.6, 6.06, 8.8], [3.96, 5.86, 10.6], [0.44, 7.59, 2.55], [3.0, 6.64, 2.52], [0.75, 5.25, 7.9], [2.32, 9.42, 1.0], [5.66, 4.85, 6.25], [8.84, 3.29, 1.33], [0.19, 2.67, 4.73], [9.65, 4.21, 9.61], [4.94, 1.52, 2.36], [5.87, 4.09, 3.5], [6.18, 7.54, 10.44], [7.59, 10.56, 4.77], [7.32, 0.94, 1.71], [8.88, 4.92, 3.73], [9.95, 6.65, 10.13], [10.37, 1.3, 2.46], [4.68, 6.97, 4.91], [3.31, 4.61, 4.82], [7.5, 1.19, 9.43], [3.25, 8.47, 9.49], [4.49, 9.71, 2.82], [5.28, 2.49, 0.05], [8.2, 7.76, 4.35], [2.92, 7.42, 6.73], [3.49, 5.04, 7.61], [5.71, 7.09, 2.35], [1.55, 6.79, 0.13], [7.04, 9.52, 2.57], [8.92, 4.58, 6.84], [5.22, 7.08, 7.95], [3.54, 4.03, 2.12], [4.48, 10.1, 6.07], [9.1, 7.76, 7.5], [1.85, 9.79, 3.79], [2.4, 1.19, 2.33], [2.13, 3.64, 10.76], [0.73, 0.98, 9.93], [3.51, 0.7, 10.44], [9.95, 2.01, 8.01], [8.82, 10.52, 7.23], [5.91, 3.89, 8.78], [10.12, 10.65, 4.7], [2.48, 2.65, 7.5], [2.49, 10.29, 7.89], [4.83, 2.07, 5.78], [2.38, 1.44, 5.04], [7.4, 2.31, 6.61]], "Y": [[3.93, 2.63, 3.93], [2.4, 6.43, 8.91], [9.35, 1.54, 5.99], [4.14, 7.97, 0.79], [1.46, 4.29, 5.9], [6.09, 8.59, 4.31], [6.48, 0.26, 6.69], [9.5, 0.04, 9.33], [8.02, 3.16, 8.54], [6.69, 3.02, 1.72], [7.41, 4.08, 5.2], [1.87, 7.63, 4.44], [0.78, 2.97, 9.07]]}}, "density": {"method": "The volume that VASP's r²SCAN+rVV10 gave after the learned potential's quench.", "known_error": "It was 4% from the measured density (root mean square) in 45 oxide glasses and dense films.", "g_per_cm3": 7.38}, "thermal_conductivity": {"method": "Calculated by the harmonic theory of Allen and Feldman, in r²SCAN+rVV10 without spin, by our plane-wave PAW DFT code. That relaxed the cell's atoms again at its volume, to 0.003 eV/Å, and found its force constants by perturbation theory, at 500 eV and Γ. They were interpolated to 4×4×4 wavevectors, with the long-ranged forces of the Born charges. A mode's diffusivity sums its couplings to the others by the heat flux, and we gave that sum's delta function a Gaussian's standard deviation of 1.1 meV, which is four spacings of the lower half of the modes. The modes have Bose–Einstein statistics, and the structure is frozen at every temperature. Anharmonicity, the long free paths of sound waves, any electrons' heat and a film's interfaces are left out.", "known_error": "It usually reads low, and it failed its check on films. For about 55 bulk oxide glasses at room temperature, it gave a median 0.8 of the measured value, and 0.65 to 1.1 for eight in ten. About a quarter of those were measured as diffusivities, which we multiplied by our own heat capacities. For 19 oxide and nitride films the median was 0.8 too, but that range was 0.5 to 1.6, and it predicted the changes between one laboratory's films no better than assuming none. In–Zn and In–Ga–Zn oxides read 0.45 to 0.75, and no oxide of Hf or Zr could be checked. Other temperatures are nearly unchecked, and the cold values can be much lower still, as Si₃N₄'s was at 100 K.", "at_300_k_w_per_m_k": 0.841, "along_x_y_and_z_at_300_k_w_per_m_k": [0.855, 0.86, 0.81], "by_temperature_w_per_m_k": {"100 K": 0.418, "150 K": 0.578, "200 K": 0.696, "250 K": 0.781, "300 K": 0.841, "400 K": 0.916, "500 K": 0.957, "600 K": 0.982}}, "dielectric_response": {"method": "Perturbation theory in r²SCAN+rVV10 by our DFT code, on a shifted 2×2×2 mesh, with the ions' part from the harmonic modes at Γ. One soft mode can dominate that part in a cell.", "known_error": "These weren't themselves checked against measurements. In 356 oxide cells both constants were a median 2% above those of a method in VASP, whose static constant erred by about 25% against measured oxides. That one was 1.6 to 1.8 times too high for five of nine films with much La or Zr, and only 0.4 to 0.6 of the four highest measured constants, those of Nb₂O₅, SrTa₂O₆, LaLuO₃ and a bismuth borate.", "electronic_dielectric_constant": 4.04, "static_dielectric_constant": 19.6, "mean_born_charges_e": {"Al": 2.8, "Hf": 4.84, "O": -2.42, "Y": 3.83}}, "run_times": ["r²SCAN+rVV10 relaxation, perturbation theory with a field and Allen–Feldman sums in our DFT code (97 atoms): 667 s on 16 vCPUs (AMD EPYC)."]}